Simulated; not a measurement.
{"material": "amorphous SiO₂/largely crystalline HfO₂ with an oxide layer of Ra", "family": "dipole layers between amorphous silica and largely crystalline hafnia", "design": {"dopant": "Ra", "codopant": null, "share": 50}, "added_cations_1e14_per_cm2": {"Ra": 7.26}, "method": "Learned potentials made this structure. NEP89 quenched the two films, and PET-MAD relaxed them, and then, with every mass set to 25 u, melted the middle of the stack at 5000 K, held it at 3200 K for 4.5 ps, cooled it to 1400 K in 9 ps and then to 100 K, and relaxed it. r²SCAN at 500 eV (PAW, Γ point, dipole correction) then relaxed it for up to 12 steps, towards 0.12 eV/Å. Atoms tagged 0 stayed where the potentials put them, and those tagged 2 moved as one body. The undoped stacks' and crystalline oxides' values were calculated beforehand in the DFT code, with the same PAW files. A threshold shift is the vacuum step of a blank, which is the same stack with a layer of HfO₂, less this stack's.", "check_against_measurements": "This method missed its check: for six elements, differences between mean shifts were 0.32 V off, where 0.25 was allowed and predicting no change gives 0.44. That supports a large change's direction, and not its size. The other quantities are unchecked. No measured shift was compared for Ra.", "limits": "There is no silicon channel, gate metal or fixed charge, and the layer was put at the interface by hand. The potentials have no explicit long-range electrostatics. PET-MAD's energies favour large dipoles more than r²SCAN's do, so it probably exaggerates differences between layers. The slab's free faces can set its gap. The melt's height is fixed by an assumed volume for each oxide, which the added thickness mostly repeats.", "note": "This is one small glass. Its step scatters from glass to glass by 0.6 to 1.2 V, depending on the layer, so only the mean of many is a prediction. A state's shares are as the DFT code divides it among the atoms, and another division would give other shares.", "zero_of_the_shifts": "The blank only adds HfO₂ to HfO₂, which should shift nothing, yet its vacuum step lies 0.26 ± 0.05 V from that of the stack with no layer, for an unknown cause. So the zero of these shifts is unsure by about that much, and those from the blank were mostly more negative than the measured ones.", "threshold_shift_of_all_cells_V": {"mean": -1.057, "standard_error": 0.083, "cells": 127, "mean_from_the_stack_with_no_layer": -0.793}, "r2SCAN": {"vacuum_step_hafnia_less_silica_eV": -0.335, "slab_gap_eV": 3.865, "highest_filled_state_shares": {"Si": 0.0, "O": 0.95, "Hf": 0.05, "Ra": 0.0}, "lowest_empty_state_shares": {"Si": 0.03, "O": 0.51, "Hf": 0.06, "Ra": 0.39}, "threshold_shift_V": -0.906, "largest_force_left_eV_per_angstrom": 0.062, "dopants": {"Ra": {"effective_coordination_number": 6.53, "oxygen_bond_angstrom": 2.795, "share_of_its_oxygens_on_Si": 0.36, "share_of_its_oxygens_on_Hf": 0.76}}, "Si_O_Si_bridges": 43, "oxygens_on_one_Si": 10, "O_O_bonds": 0}, "structure_from_the_learned_potentials": {"cell_angstrom": [10.5, 10.5, 30.0], "elements": "Si Si O O O O Si Si O Si Si Si O O Si O O O O O Si Si Si O Si Si O O Si Si O Si O O O O O Si Si O O O O O O O O O O O Si O Si O O O Si O O O Si O O O O O O O O Si Si O O O O O Hf Hf Hf O O O Hf O O O O O Hf O Hf O Hf O O O O Hf O O Hf O Hf Hf Hf O O Hf Hf O Hf O O O O O Hf O O O O O Hf Hf Hf O Hf O Hf O O O O O O Hf O O O O O Hf O Hf Ra O O O Ra Ra O O Ra Ra O Ra Ra O O Ra", "tags": "1110111010001000001010101001111100010000111001100100101001011110011001011121111112121222212121211222122211121122221211122121211222111122222211211111111111111111", "positions_angstrom": [[3.715, 0.126, 10.262], [8.014, 1.103, 9.204], [9.815, 5.996, 10.451], [2.651, 1.291, 7.282], [1.788, 5.936, 9.868], [0.83, 7.799, 11.624], [7.165, 7.388, 11.728], [8.625, 1.405, 6.173], [9.224, 4.402, 20.024], [2.862, 2.906, 7.213], [1.826, 6.92, 8.565], [10.411, 3.842, 6.123], [3.241, 7.842, 10.9], [6.499, 3.457, 7.446], [7.624, 4.631, 7.49], [4.256, 3.054, 6.291], [7.015, 5.874, 6.666], [8.949, 10.359, 5.75], [5.562, 7.348, 11.915], [7.37, 8.236, 5.624], [7.942, 7.536, 14.812], [3.783, 0.12, 7.32], [3.6, 3.278, 10.204], [3.461, 9.398, 6.288], [0.755, 6.23, 11.095], [7.291, 8.768, 8.831], [8.755, 1.414, 7.816], [1.256, 2.888, 13.615], [1.968, 3.934, 12.6], [8.524, 5.058, 10.477], [7.702, 7.938, 13.177], [8.132, 10.256, 16.679], [2.096, 7.242, 5.419], [6.136, 8.044, 7.94], [7.091, 1.838, 5.686], [9.165, 1.654, 19.311], [9.135, 4.276, 7.036], [0.604, 6.722, 5.907], [6.324, 7.329, 6.477], [3.176, 3.6, 8.671], [3.218, 4.392, 13.559], [3.846, 8.659, 13.384], [7.124, 2.268, 9.97], [7.843, 4.937, 9.054], [9.776, 2.42, 5.541], [7.53, 8.124, 10.333], [1.385, 8.394, 9.148], [1.421, 3.504, 6.706], [3.222, 7.095, 7.742], [7.566, 5.811, 11.59], [3.409, 7.758, 6.264], [8.639, 8.682, 7.871], [8.164, 2.196, 11.261], [4.869, 7.239, 5.755], [4.014, 1.679, 10.308], [10.0, 7.893, 5.642], [8.78, 8.806, 6.223], [2.232, 10.223, 10.908], [7.026, 10.352, 9.078], [8.925, 3.67, 11.233], [4.351, 8.419, 11.897], [1.993, 4.537, 16.068], [2.24, 3.334, 11.15], [5.224, 0.85, 7.095], [3.758, 9.966, 8.781], [1.026, 5.294, 12.404], [4.713, 4.184, 10.822], [0.204, 5.249, 5.286], [0.657, 6.54, 7.524], [1.843, 8.669, 10.661], [5.748, 2.313, 6.574], [9.054, 1.013, 10.511], [3.664, 2.681, 17.39], [1.335, 9.645, 21.061], [8.027, 2.568, 24.709], [7.046, 0.924, 16.211], [5.685, 2.466, 16.92], [7.269, 4.301, 20.034], [5.355, 9.616, 17.962], [1.105, 7.8, 18.808], [5.935, 1.069, 18.613], [2.777, 6.073, 24.702], [0.125, 8.057, 20.495], [10.469, 2.571, 24.651], [2.782, 4.61, 19.908], [8.029, 6.067, 24.704], [2.77, 9.572, 24.706], [10.423, 7.824, 22.695], [9.174, 7.82, 24.281], [6.564, 9.465, 20.765], [6.587, 9.568, 23.181], [1.194, 0.952, 18.846], [9.174, 0.817, 24.283], [5.863, 3.873, 18.515], [7.7, 4.315, 22.892], [7.453, 5.812, 18.496], [1.295, 1.735, 16.147], [3.921, 0.819, 24.281], [5.173, 0.818, 22.697], [7.702, 0.816, 22.895], [2.623, 2.838, 15.242], [5.174, 7.817, 22.694], [3.921, 7.821, 24.278], [3.923, 4.32, 24.283], [0.161, 0.755, 20.521], [8.079, 9.034, 15.552], [5.76, 7.674, 18.483], [1.337, 6.073, 23.175], [10.357, 2.115, 17.586], [1.038, 6.244, 21.072], [6.587, 6.067, 23.18], [7.701, 7.82, 22.893], [5.173, 4.319, 22.698], [10.424, 0.819, 22.696], [9.224, 9.846, 20.487], [10.47, 6.072, 24.648], [2.834, 4.374, 17.969], [1.173, 2.503, 21.094], [9.199, 3.427, 16.749], [2.451, 7.824, 22.887], [2.452, 0.823, 22.89], [4.547, 2.133, 15.09], [6.586, 2.565, 23.181], [0.681, 4.34, 20.474], [1.334, 9.573, 23.176], [9.022, 7.284, 19.733], [7.537, 0.612, 19.937], [10.465, 9.573, 24.651], [1.338, 2.572, 23.178], [2.776, 2.572, 24.707], [0.859, 3.828, 18.455], [3.986, 5.921, 17.327], [6.244, 4.133, 15.961], [6.891, 2.416, 20.866], [5.212, 9.568, 24.649], [9.174, 4.317, 24.279], [5.218, 2.568, 24.655], [5.22, 6.072, 24.654], [8.022, 9.569, 24.714], [2.452, 4.322, 22.892], [6.58, 6.018, 20.97], [7.165, 7.652, 19.94], [10.424, 4.318, 22.693], [5.993, 5.733, 17.165], [9.833, 5.98, 17.504], [9.611, 0.332, 16.782], [9.21, 6.578, 14.965], [3.786, 9.705, 19.069], [5.727, 10.487, 14.039], [3.622, 7.234, 20.339], [4.501, 9.559, 16.255], [7.604, 9.674, 18.139], [3.864, 1.645, 20.408], [5.751, 4.138, 13.003], [6.613, 6.854, 15.507], [1.896, 9.732, 17.161], [2.848, 6.774, 14.795], [4.821, 9.864, 11.234], [7.583, 2.007, 12.73], [9.236, 3.672, 14.301]]}, "structure_after_r2SCAN": {"cell_angstrom": [10.5, 10.5, 30.0], "elements": "Si Si O O O O Si Si O Si Si Si O O Si O O O O O Si Si Si O Si Si O O Si Si O Si O O O O O Si Si O O O O O O O O O O O Si O Si O O O Si O O O Si O O O O O O O O Si Si O O O O O Hf Hf Hf O O O Hf O O O O O Hf O Hf O Hf O O O O Hf O O Hf O Hf Hf Hf O O Hf Hf O Hf O O O O O Hf O O O O O Hf Hf Hf O Hf O Hf O O O O O O Hf O O O O O Hf O Hf Ra O O O Ra Ra O O Ra Ra O Ra Ra O O Ra", "tags": "1110111010001000001010101001111100010000111001100100101001011110011001011121111112121222212121211222122211121122221211122121211222111122222211211111111111111111", "positions_angstrom": [[3.713, 0.152, 10.25], [8.015, 1.106, 9.217], [9.809, 6.062, 10.369], [2.651, 1.291, 7.282], [1.788, 5.963, 9.868], [0.779, 7.875, 11.553], [7.121, 7.411, 11.696], [8.625, 1.405, 6.173], [9.29, 4.568, 20.01], [2.862, 2.906, 7.213], [1.826, 6.92, 8.565], [10.411, 3.842, 6.123], [3.206, 7.896, 10.845], [6.499, 3.457, 7.446], [7.624, 4.631, 7.49], [4.256, 3.054, 6.291], [7.015, 5.874, 6.666], [8.949, 10.359, 5.75], [5.516, 7.293, 11.716], [7.37, 8.236, 5.624], [7.736, 7.678, 14.788], [3.783, 0.12, 7.32], [3.678, 3.319, 10.2], [3.461, 9.398, 6.288], [0.727, 6.299, 11.068], [7.291, 8.768, 8.831], [8.755, 1.414, 7.816], [1.325, 3.015, 13.58], [2.025, 4.086, 12.588], [8.537, 5.106, 10.47], [7.521, 8.063, 13.139], [8.119, 10.414, 16.602], [2.096, 7.242, 5.419], [6.136, 8.044, 7.94], [7.091, 1.838, 5.686], [9.164, 1.836, 19.253], [9.135, 4.276, 7.036], [0.604, 6.722, 5.907], [6.324, 7.329, 6.477], [3.176, 3.6, 8.671], [3.241, 4.596, 13.534], [3.95, 8.71, 13.305], [7.13, 2.292, 9.931], [7.843, 4.937, 9.054], [9.776, 2.42, 5.541], [7.562, 8.139, 10.314], [1.38, 8.415, 9.092], [1.421, 3.504, 6.706], [3.222, 7.095, 7.742], [7.622, 5.856, 11.618], [3.409, 7.758, 6.264], [8.639, 8.682, 7.871], [8.159, 2.267, 11.233], [4.869, 7.239, 5.755], [4.006, 1.699, 10.262], [10.0, 7.893, 5.642], [8.78, 8.806, 6.223], [2.213, 10.272, 10.866], [7.026, 10.352, 9.078], [8.967, 3.709, 11.171], [4.361, 8.427, 11.816], [2.106, 4.782, 16.071], [2.347, 3.456, 11.158], [5.224, 0.85, 7.095], [3.758, 9.966, 8.781], [0.969, 5.348, 12.353], [4.862, 4.168, 10.755], [0.204, 5.249, 5.286], [0.657, 6.54, 7.524], [1.817, 8.722, 10.614], [5.748, 2.313, 6.574], [9.047, 1.045, 10.519], [3.743, 2.834, 17.399], [1.382, 9.838, 20.997], [8.088, 2.754, 24.642], [7.018, 1.061, 16.148], [5.729, 2.611, 16.853], [7.36, 4.488, 20.002], [5.367, 9.755, 17.864], [1.196, 7.955, 18.739], [5.946, 1.213, 18.556], [2.838, 6.259, 24.636], [0.211, 8.225, 20.411], [10.529, 2.757, 24.585], [2.835, 4.701, 19.911], [8.09, 6.253, 24.638], [2.831, 9.758, 24.64], [10.483, 8.01, 22.629], [9.234, 8.006, 24.215], [6.639, 9.636, 20.729], [6.647, 9.754, 23.115], [1.207, 1.143, 18.796], [9.235, 1.003, 24.217], [6.048, 3.994, 18.434], [7.76, 4.501, 22.826], [7.551, 6.0, 18.463], [1.315, 1.988, 16.118], [3.981, 1.006, 24.215], [5.233, 1.004, 22.631], [7.762, 1.002, 22.829], [2.649, 3.069, 15.208], [5.234, 8.004, 22.628], [3.981, 8.007, 24.212], [3.984, 4.506, 24.217], [0.184, 0.93, 20.451], [7.946, 9.185, 15.478], [5.834, 7.851, 18.419], [1.398, 6.259, 23.109], [10.351, 2.293, 17.523], [1.112, 6.423, 21.014], [6.648, 6.253, 23.114], [7.761, 8.006, 22.827], [5.233, 4.505, 22.632], [10.485, 1.006, 22.63], [9.266, 10.009, 20.404], [10.53, 6.258, 24.582], [2.872, 4.481, 17.976], [1.207, 2.667, 21.047], [9.207, 3.588, 16.679], [2.511, 8.01, 22.821], [2.513, 1.009, 22.824], [4.548, 2.305, 15.035], [6.647, 2.752, 23.115], [0.757, 4.507, 20.434], [1.395, 9.759, 23.11], [9.118, 7.471, 19.634], [7.534, 0.799, 19.876], [10.525, 9.759, 24.585], [1.398, 2.758, 23.112], [2.836, 2.758, 24.641], [0.879, 4.0, 18.414], [4.116, 6.004, 17.519], [6.25, 4.291, 15.879], [6.933, 2.604, 20.83], [5.272, 9.754, 24.583], [9.235, 4.503, 24.213], [5.278, 2.754, 24.589], [5.28, 6.258, 24.588], [8.083, 9.755, 24.648], [2.512, 4.508, 22.826], [6.678, 6.224, 20.91], [7.263, 7.848, 19.848], [10.484, 4.504, 22.627], [6.084, 5.828, 17.189], [9.965, 6.14, 17.411], [9.606, 0.48, 16.679], [8.948, 6.666, 14.943], [3.822, 9.851, 18.968], [5.762, 10.655, 13.927], [3.676, 7.417, 20.247], [4.477, 9.617, 16.178], [7.631, 9.847, 18.076], [3.841, 1.732, 20.294], [5.758, 4.279, 13.078], [6.362, 7.045, 15.438], [1.861, 9.932, 17.067], [3.374, 7.037, 15.087], [4.84, 9.88, 11.17], [7.578, 2.128, 12.698], [9.333, 3.927, 14.212]]}, "run_times": ["melt and quench of 2 cells with the learned potential PET-MAD, 64 runs (160 atoms): 1,939 to 7,159 s each on 4 vCPUs (AMD EPYC, Intel Xeon).", "r²SCAN relaxation, 127 runs (160 atoms): 325 to 2,593 s each on 16 vCPUs (AMD EPYC, Intel Xeon).", "HSE06 single point, 4 runs (160 atoms): 514 to 801 s each on 16 vCPUs (AMD EPYC, Intel Xeon)."]}